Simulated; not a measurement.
{"formula": "Hg2Tl6Se2S", "space_group": "C2/m", "property": "relaxed structure and formation energy", "method": {"name": "r²SCAN+rVV10", "program": "our DFT code"}, "notes": ["A learned potential took the relaxation's first steps, and DFT finished it. No distortion of lower symmetry was looked for, except any that an order of spins or orbitals brings, so the crystal may be unstable against one.", "The values with spin–orbit coupling rest on a further run, with no atom moved. All the others leave it out. In our tests on six compounds, our DFT code and VASP differed by 0.01 eV per atom on average in the coupling's effect on the formation energy.", "The hull is built from a list of measured and predicted phases of these elements, in the same method. Most of those were relaxed by a learned potential and then loosely by DFT, which in a few left the potential's cell as it was.", "Without spin–orbit coupling, which lowers free atoms of Tl, Pb, Bi and Po, the cohesive energy is too high.", "A label such as Tl1 counts that element's sites, in the structure's order.", "Our list of phases has no other structure of this formula, so none was compared.", "Its two gaps alone don't show whether spin–orbit coupling has inverted the bands.", "With spin–orbit coupling a gap in r²SCAN+rVV10 is usually too narrow, unless the bands are inverted, so it needn't be nearer the real one than the gap without."], "caution": "Some of these results are doubtful; see the notes after them.", "structure": {"cell": {"a": 7.667, "b": 13.282, "c": 7.145, "beta": 111.83}, "sites": [["Hg", "4g", 0, 0.1699, 0], ["Tl", "4i", 0.2638, 0, 0.2749], ["Tl", "8j", 0.2604, 0.1489, 0.7472], ["Se", "4h", 0, 0.3147, 0.5], ["S", "2c", 0, 0, 0.5]], "relaxed_in": "r²SCAN+rVV10", "before_relaxation": {"source": "a calculated one from the Alexandria database", "space_group": "C2/m", "cell": {"a": 7.684, "b": 13.376, "c": 8.188, "beta": 109.53}, "sites": [["Hg", "4g", 0, 0.1697, 0], ["Tl", "4i", 0.2546, 0, 0.2957], ["Tl", "8j", 0.2403, 0.1581, 0.7142], ["Se", "4h", 0, 0.3254, 0.5], ["S", "2c", 0, 0, 0.5]]}}, "values": {"formation_energy_eV_per_atom": -0.291, "energy_above_hull_meV_per_atom": 54, "cohesive_energy_eV_per_atom": 2.48, "band_gap_eV": 0.3, "gap_is_direct": false, "least_direct_gap_eV": 0.55, "density_g_per_cm3": 8.94, "volume_Å3_per_atom": 30.7, "magnetic_order": "none", "formation_energy_with_spin_orbit_eV_per_atom": -0.231, "band_gap_with_spin_orbit_eV": 0.17, "least_direct_gap_with_spin_orbit_eV": 0.44, "dimensions_of_bonding": 3, "is_polar": false, "nearest_neighbours_Å": {"Tl–S": 2.9, "Tl–Se": 3.02, "Hg–Tl": 3.16}, "neighbours": {"Hg": "6 Tl (4 at 3.16 and 2 at 3.18 Å) [octahedron, angles 81 to 96°]", "Tl1": "1 S at 3.02 Å, 2 Se at 3.12 Å and 2 Hg at 3.18 Å [TlSSe₂, with angles of 96 and 104°]", "Tl2": "1 S at 2.90 Å, 2 Se at 3.02 and 3.05 Å and 2 Hg at 3.16 Å [TlSSe₂, with angles of 87, 89 and 101°]", "Se": "6 Tl (2 at 3.02, 2 at 3.05 and 2 at 3.12 Å) [SeTl₆ octahedron, angles 76 to 101°]", "S": "6 Tl (4 at 2.90 and 2 at 3.02 Å) [STl₆ octahedron, angles 83 to 97°]"}, "shortest_distances_of_other_pairs_Å": {"Tl–Tl": 3.85}, "lowest_mixture_of_other_formulas": [{"formula": "Tl2Se", "space_group": "P3", "share_of_atoms": 0.545, "formation_energy_eV_per_atom": -0.424, "structure_is_by_analogy": true}, {"formula": "Tl2S", "space_group": "P3", "share_of_atoms": 0.273, "formation_energy_eV_per_atom": -0.418, "structure_is_from": "the Materials Project"}, {"formula": "Hg", "share_of_atoms": 0.182}], "energy_above_that_mixture_meV_per_atom": 54}, "notes_on_the_results": {"notes": ["With a gap as narrow as this crystal's, r²SCAN+rVV10 can put the wrong valley lowest, as it does in Ge.", "Through its 2 Se and 1 S, each Tl shares edges with 3 Tl, and corners with 9 Tl (Tl–Se/S–Tl 86 to 180°). That count leaves out Hg.", "The formation energy is relative to solid Hg, hcp Tl, trigonal Se and orthorhombic S₈.", "No moments survive from a start with parallel spins.", "The band gap is indirect, from a point near k = (0.34, 1, −0.08) to the zone-boundary point k = (0, 1, 0.5). The least direct gap lies at Γ. Here k is in the reciprocal axes of the conventional cell.", "In r²SCAN+rVV10, a gap as narrow as this crystal's is often half the real one, or less."], "on_the_method": {"known_error": "On compounds with a large volume per atom in our tests, it missed measured formation enthalpies by 0.06 eV per atom and volumes by 1.7% on average. Its competing phases and elements may have used any of our builds. Put on one zero, their energies agreed within 0.13 meV per atom in nine of ten, but about one magnetic run in fifty ended in another state."}}, "run_times": {"relaxation_and_ground_state": ["The learned potential PET-MAD, first guess at the structure, which DFT may not use (11 atoms): 10 s on 4 vCPUs (AMD EPYC).", "Our DFT code, r²SCAN+rVV10 single point, 4 runs (11 atoms): from 7 s (36 k-points, light settings) to 11 s (36 k-points, spin-polarised, light settings) on 4 vCPUs (Intel Xeon), summing to 37 s.", "Our DFT code, r²SCAN+rVV10 single point, 2 runs (11 atoms): 7 s (120 k-points) and 8 s (160 k-points) on 16 vCPUs (Intel Xeon).", "Our DFT code, r²SCAN+rVV10 relaxation, 2 runs (11 atoms): 12 s (4×4×4 k-mesh, 7 steps) and 16 s (60 k-points, 9 steps) on 16 vCPUs (Intel Xeon).", "Our DFT code, r²SCAN+rVV10 single point with band energies, 2 runs (11 atoms, 80 k-points): 11 s (bands at 128 k-points) and 12 s (bands at 49 k-points) on 16 vCPUs (Intel Xeon).", "Our DFT code, r²SCAN+rVV10+SOC single point with band energies, 2 runs (11 atoms, 36 k-points): 15 s (bands at 10 k-points) and 19 s (with a search for the band edges over many further k-points) on 16 vCPUs (Intel Xeon).", "Together these used 30 vCPU-minutes."]}}